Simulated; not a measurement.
{"formula": "TaS3", "space_group": "P2_1/m", "property": "lattice thermal conductivity", "of": {"temperature_K": 300}, "method": {"name": "the phonons' Boltzmann equation with three-phonon, four-phonon and isotope scattering but none by electrons, and wave-like tunnelling between branches, on forces from r²SCAN+rVV10", "program": "The DFT code, phono3py 4.13 and FourPhonon 1.3, with our own scripts for the force constants", "known_error": "In our test on six metals, against the lattice's part in published calculations that have the electrons' scattering, three came within 15% and three were about 2 to 4 times too high, and four carbides and nitrides that we checked for their high values were 4 to 9 times too high."}, "notes": ["The conductivity is a mean over directions, for the perfect lattice as it is at 0 K, whether or not that survives to this temperature.", "The force constants were fitted to the forces in 70 randomly displaced supercells, without the long-range forces of Born charges, which need a gap.", "Across weak bonds the value is the least sure: in three layered crystals, other random supercells moved it by 11 to 24%, and the ratio of the best direction to the worst by up to 37%.", "The strongest bonds set the cubic forces' share, which says little of a loosely held atom.", "The carriers' medians are weighted by the heat that each mode carries, and that of the free path needn't be the product of the other two. These medians follow whichever modes still carry the heat, so more scattering can raise them.", "The carriers' speed along a direction is only its part that way, and the figures that name no direction are of the mean.", "Branches are counted from the lowest at each wavevector.", "The phonons' mesh has 255 wavevectors, and a listed mode's share of the heat is that of all its equivalent wavevectors together. The modes nearest Γ also stand for the longer waves that the mesh misses, so their shares, and those of the lowest frequencies, depend on the mesh.", "Tunnelling between branches is in the conductivity, and is left out of the shares of the heat and of the medians. Tunnelling isn't calculated again for any figure in grains, with one isotope or without four-phonon scattering.", "The grains' walls are taken to scatter every phonon.", "The heat capacity and the diffusivity too are the vibrations' alone.", "The supercells' electrons are smeared by 0.2 eV, which weakens any anomaly that comes from the Fermi surface.", "Wavevectors q are in the reciprocal axes of the conventional cell.", "The values leave out spin–orbit coupling."], "structure": {"cell": {"a": 9.562, "b": 3.349, "c": 14.738, "beta": 107.68}, "sites": [["Ta", "2e", 0.0241, 0.25, 0.3815], ["Ta", "2e", 0.339, 0.25, 0.041], ["Ta", "2e", 0.3945, 0.25, 0.7023], ["S", "2e", 0.1265, 0.25, 0.5643], ["S", "2e", 0.4053, 0.25, 0.2238], ["S", "2e", 0.4612, 0.25, 0.9062], ["S", "2e", 0.5847, 0.25, 0.4159], ["S", "2e", 0.7706, 0.25, 0.2535], ["S", "2e", 0.7717, 0.25, 0.5995], ["S", "2e", 0.8251, 0.25, 0.0693], ["S", "2e", 0.8397, 0.25, 0.9315], ["S", "2e", 0.9344, 0.25, 0.7343]], "relaxed_in": "r²SCAN+rVV10", "starting_structure": "a measured one from the Crystallography Open Database"}, "values": {"conductivity_W_per_m_K": 7.2, "conductivity_by_axis_W_per_m_K": {"a": 1.7, "b": 16, "c": 2.9}, "principal_conductivities_W_per_m_K": [1.4, 3.8, 16], "isotopically_pure_conductivity_W_per_m_K": 7.3, "conductivity_in_100_nm_grains_W_per_m_K": 4.5, "lattice_thermal_diffusivity_mm2_per_s": 3.7, "isochoric_heat_capacity_MJ_per_m3_K": 1.93, "heat_carriers": {"median_free_path_nm": 46, "median_speed_km_per_s": 2.1, "median_lifetime_ps": 18, "percent_of_heat_capacity_that_carries_half_the_heat": 1.6}, "heat_carriers_along_the_best_direction": {"median_speed_km_per_s": 2.0, "median_lifetime_ps": 14, "percent_of_heat_capacity_that_carries_half_the_heat": 2.3}, "heat_carriers_along_the_worst_direction": {"median_speed_km_per_s": 1.5, "median_lifetime_ps": 83, "percent_of_heat_capacity_that_carries_half_the_heat": 0.09}, "frequency_below_which_heat_is_carried_cm-1": {"50%": 52, "90%": 127}, "percent_of_heat_by_frequency_cm-1": {"0 to 50": 49, "50 to 100": 32, "100 to 150": 11, "150 to 200": 1, "200 to 250": 1, "250 to 300": 4, "over 300": 2}, "percent_of_heat_by_branch": {"1": 21, "2": 21, "3": 16, "4": 6, "5": 7, "6": 4, "7 to 72": 25}, "modes_that_carry_the_most_heat": [{"branch": 3, "at": "q = (1/5, 1/17, −1/3)", "equivalent_wavevectors": 4, "frequency_cm-1": 36, "speed_km_per_s": 3.9, "lifetime_ps": 50, "percent_of_heat": 2.7}, {"branch": 2, "at": "q = (0, 0, 1/3)", "equivalent_wavevectors": 2, "frequency_cm-1": 20, "speed_km_per_s": 2.6, "lifetime_ps": 160, "percent_of_heat": 2.6}, {"branch": 3, "at": "q = (0, 1/17, 0)", "equivalent_wavevectors": 2, "frequency_cm-1": 32, "speed_km_per_s": 5.0, "lifetime_ps": 56, "percent_of_heat": 2.1}, {"branch": 2, "at": "q = (0, 1/17, 0)", "equivalent_wavevectors": 2, "frequency_cm-1": 15, "speed_km_per_s": 2.8, "lifetime_ps": 160, "percent_of_heat": 2.0}, {"branch": 2, "at": "q = (1/5, 0, 0)", "equivalent_wavevectors": 2, "frequency_cm-1": 17, "speed_km_per_s": 2.5, "lifetime_ps": 140, "percent_of_heat": 1.8}, {"branch": 3, "at": "q = (1/5, 1/17, 0)", "equivalent_wavevectors": 4, "frequency_cm-1": 37, "speed_km_per_s": 3.5, "lifetime_ps": 41, "percent_of_heat": 1.7}, {"branch": 1, "at": "q = (0, 1/17, 0)", "equivalent_wavevectors": 2, "frequency_cm-1": 12, "speed_km_per_s": 2.3, "lifetime_ps": 160, "percent_of_heat": 1.4}, {"branch": 1, "at": "q = (1/5, 1/17, 0)", "equivalent_wavevectors": 4, "frequency_cm-1": 19, "speed_km_per_s": 2.0, "lifetime_ps": 100, "percent_of_heat": 1.4}], "heat_capacity_weighted_anharmonic_linewidth_percent_of_frequency": 0.92, "cubic_forces_at_classical_thermal_displacements_percent_of_harmonic": 14, "four_phonon_percent_of_heat_carrying_phonons_scattering": 5, "tunnelling_percent_of_conductivity": 2}, "ground_state": {"method": "r²SCAN+rVV10", "program": "dft", "energy_above_hull_meV_per_atom": 0, "magnetic_order": "none"}, "notes_on_the_results": {"notes": ["The direction of the lowest principal value lies 21° from a.", "In r²SCAN+rVV10 the crystal has no gap, or one of under 0.1 eV. Heat that electrons carry, which is most of a good metal's, is left out, and so is their scattering of phonons. In our test, InAs, InSb and black phosphorus, whose calculated gaps are under 0.1 eV, came within 13% of their measured conductivities. Cu, TiC and θ-TaN came within 15% of the lattice's part in published calculations that have that scattering, but W was 4 times as high. Al was about 2 to 3.5 times as high as published even without it. TiN, HfN, TaC and NbC, which were checked for their high values, were 4 to 9 times as high as published lattice parts.", "The conductivity would be 6% higher without four-phonon scattering, and 7% lower in the relaxation-time approximation.", "Our own correction for the longest sound waves, which phono3py's mesh samples poorly, gives 11% of the conductivity.", "A separate calculation of its harmonic spectrum, by frozen waves, found no imaginary mode at its own wavevectors."]}, "run_times": {"this_property": ["Drawing of randomly displaced supercells: 2 s on 4 vCPUs (AMD EPYC).", "r²SCAN+rVV10 single point, 74 runs: from 29 s (72 atoms, 18 k-points) to 2.1 min (120 atoms, 24 k-points) on 16 vCPUs, summing to 72 min.", "phono3py and FourPhonon, phonon Boltzmann transport with three-phonon scattering and randomly sampled four-phonon processes, after a fit of force constants to given forces (24 atoms, 255 three-phonon q-points): 5.4 min on 16 vCPUs (AMD EPYC).", "Together these used 21 vCPU-hours."]}}